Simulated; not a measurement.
{"formula": "Ca3PuHf2N6", "space_group": "C2/m", "property": "magnetic ordering temperature, exchange couplings and magnons", "method": {"name": "r²SCAN fit to collinear orders' energies, with a classical Monte Carlo", "program": "The DFT code and UppASD 6.0.2", "known_error": "Our tests had too few crystals with such spins to give its error."}, "notes": ["These values belong to the calculated collinear order, which may well not be the real one, and another order would have others.", "The couplings are from the energies of collinear orders, with the relaxed crystal held. 10 runs were made, in cells of up to 24 atoms. The k-meshes have 60 to 72 points.", "The Curie–Weiss temperature is much rougher than an ordering temperature, and can have the wrong sign where couplings compete.", "With the same couplings, quantum spins S would have mean-field and Curie–Weiss temperatures (S + 1)/S times as large as these classical ones.", "The remaining notes are on the crystal's structure and ground state.", "A partly filled 5f shell has several states in r²SCAN, and a calculation can end in one that is up to 0.1 eV per atom above the lowest, with another gap and another ranking of the magnetic orders.", "r²SCAN puts the filled 5f levels of plutonium too high and the empty ones too low, so the real gap may be much wider than r²SCAN's.", "The ground state's two gaps alone don't show whether spin–orbit coupling has inverted the bands.", "With spin–orbit coupling a gap in r²SCAN is usually too narrow, unless the bands are inverted, so it needn't be nearer the real one than the gap without.", "r²SCAN can choose the wrong magnetic order, or give one to a crystal that really has none."], "caution": "Some of these results are doubtful; see the notes after them.", "structure": {"cell": {"a": 14.832, "b": 3.345, "c": 6.832, "beta": 104.49}, "sites": [["Ca", "2a", 0, 0, 0], ["Ca", "4i", 0.3304, 0, 0.6684], ["Pu", "2c", 0, 0, 0.5], ["Hf", "4i", 0.3306, 0, 0.1613], ["N", "4i", 0.1636, 0, 0.614], ["N", "4i", 0.176, 0, 0.066], ["N", "4i", 0.4872, 0, 0.2581]], "relaxed_in": "r²SCAN", "starting_structure": "a calculated one from the Alexandria database"}, "values": {"curie_temperature_K": null}, "ground_state": {"method": "r²SCAN", "program": "dft", "energy_above_hull_meV_per_atom": 13, "magnetic_order": "ferromagnetic", "kind_of_order_is_decided_in_this_method": false}, "notes_on_the_results": {"notes": ["Because of the f moments of Pu, none of the figures below is given as a value.", "They are fitted to E = −Σ J e·e over pairs of unit vectors, so a positive J favours parallel spins. There are 3 couplings, out to 7.6 Å, which take in those of longer bonds. Of the couplings, 2 are too small to tell from none, and taken as none. The fit has no separate term for one bond within that reach, at 6.69 Å, so its coupling is either missing or taken in by others. The model lacks a coupling between spins two steps apart along a row of neighbours, at 6.7 Å, which no order in a merely doubled cell can show. The fit misses the energies by 0.47 meV per spin, where those energies span 47 meV per spin. The spins are Pu 4.0 μB, by the orders' net moments. Spin–orbit coupling is left out, and the functional describes the f moments of Pu badly, so what follows may be far from the truth.", "The chief couplings in meV, each with the first atom's number of such neighbours: Pu–Pu +23.2 (2 at 3.35 Å).", "All of one atom's couplings add up to: Pu +46.4 meV.", "In the model this order is stable against every small turn, so no spiral, canting or other order lies lower. But the coupling that the model lacks, two steps along a row, can turn such an order into a spiral, and usually lowers the ordering temperature. So a spiral isn't ruled out for the crystal.", "In a classical Monte Carlo (UppASD) it orders at 5.5 K, against 179 K in mean field. Its couplings of over a twentieth of the strongest join the spins only into chains. The Monte Carlo's figure then rests on what little holds the order together, and on the shape of the sample that was simulated, so it isn't given as a value. Whether and where the real crystal orders would also depend on quantum fluctuations and on the anisotropy, which is left out. The Curie–Weiss temperature is +179 K for these classical spins.", "Magnons, by UppASD's linear spin-wave theory without anisotropy: their band is 46 meV wide, and some spins twist almost freely, at least in one direction, so no stiffness is given for the long waves.", "The remaining notes are on the crystal's structure and ground state.", "The ground state's moments on plutonium are the spins alone, without the orbital moments that spin–orbit coupling brings. The real moments on plutonium, and their order, may be quite different, or they may vanish.", "The magnetic order is undecided, since the lowest states are too close to rank with confidence.", "The gap depends on the order: in r²SCAN and on the same k-points, another state, with opposed spins and no net moment, has a gap that is 0.16 eV wider."]}, "run_times": {"this_property": ["r²SCAN single point, 10 runs (24 atoms, spin-polarised): from 34 s (60 k-points) to 5.8 min (64 k-points) on 16 vCPUs, summing to 21 min.", "UppASD, classical Heisenberg Monte Carlo temperature scan with the model's ground state and spin waves (1 spin and 1 coupling per cell, supercells of some thousands of spins): 27 s on 16 vCPUs (AMD EPYC).", "Together these used 5.8 vCPU-hours."]}}